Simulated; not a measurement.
{"formula": "CaAl2SiO6", "space_group": "C2", "property": "electric field gradients and quadrupole couplings", "method": {"name": "r²SCAN", "program": "dft", "known_error": "In our tests on 74 crystals, 83 quadrupole couplings of various elements lay typically 10% from the measured ones, and within 25% four times in five, though small ones can be far off."}, "notes": ["The gradients are for atoms at rest. Vzz is the tensor's principal value of largest size. A coupling is the size of eQVzz/h, for the isotope's tabulated quadrupole moment Q (Stone, IAEA, INDC(NDS)-0833, 2021). A site's number counts its element's sites in the structure's order.", "The remaining notes are on the crystal's structure and ground state.", "The gap in r²SCAN is typically 20 to 30% too narrow, by our tests."], "values": {"sites": {"Ca1": {"Vzz_1e21_V_per_m2": 3.45, "asymmetry": 0.58, "isotope": "43Ca", "quadrupole_coupling_size_MHz": 3.41, "highest_NQR_line_MHz": 0.704}, "Ca2": {"Vzz_1e21_V_per_m2": 4.24, "asymmetry": 0.5, "isotope": "43Ca", "quadrupole_coupling_size_MHz": 4.19, "highest_NQR_line_MHz": 0.874}, "Al1": {"Vzz_1e21_V_per_m2": 2.56, "asymmetry": 0.24, "Vzz_axis": "towards a neighbouring O", "isotope": "27Al", "quadrupole_coupling_size_MHz": 9.08, "highest_NQR_line_MHz": 2.69}, "Al2": {"Vzz_1e21_V_per_m2": -2.21, "asymmetry": 0.15, "Vzz_axis": "towards a neighbouring O", "isotope": "27Al", "quadrupole_coupling_size_MHz": 7.83, "highest_NQR_line_MHz": 2.34}, "Al3": {"Vzz_1e21_V_per_m2": -2.75, "asymmetry": 0.43, "Vzz_axis": "at 19° to its shortest bond (to O)", "isotope": "27Al", "quadrupole_coupling_size_MHz": 9.76, "highest_NQR_line_MHz": 2.83}, "Si": {"Vzz_1e21_V_per_m2": -1.68, "asymmetry": 0.58}, "O1": {"Vzz_1e21_V_per_m2": -3.8, "asymmetry": 0.31, "isotope": "17O", "quadrupole_coupling_size_MHz": 2.35, "highest_NQR_line_MHz": 0.692}, "O2": {"Vzz_1e21_V_per_m2": 5.3, "asymmetry": 0.66, "isotope": "17O", "quadrupole_coupling_size_MHz": 3.28, "highest_NQR_line_MHz": 0.919}, "O3": {"Vzz_1e21_V_per_m2": 4.33, "asymmetry": 0.39, "isotope": "17O", "quadrupole_coupling_size_MHz": 2.68, "highest_NQR_line_MHz": 0.783}, "O4": {"Vzz_1e21_V_per_m2": 6.49, "asymmetry": 0.13, "isotope": "17O", "quadrupole_coupling_size_MHz": 4.02, "highest_NQR_line_MHz": 1.2}, "O5": {"Vzz_1e21_V_per_m2": 5.39, "asymmetry": 0.3, "isotope": "17O", "quadrupole_coupling_size_MHz": 3.34, "highest_NQR_line_MHz": 0.984}, "O6": {"Vzz_1e21_V_per_m2": 5.35, "asymmetry": 0.39, "isotope": "17O", "quadrupole_coupling_size_MHz": 3.31, "highest_NQR_line_MHz": 0.966}}}, "structure": {"cell": {"a": 9.604, "b": 8.633, "c": 5.281, "beta": 105.93}, "sites": [["Ca", "2a", 0, 0, 0], ["Ca", "2b", 0, 0.3775, 0.5], ["Al", "2a", 0, 0.5996, 0], ["Al", "2b", 0, 0.7789, 0.5], ["Al", "4c", 0.2146, 0.2878, 0.0368], ["Si", "4c", 0.2091, 0.0931, 0.5323], ["O", "4c", 0.0959, 0.7712, 0.8627], ["O", "4c", 0.1134, 0.6071, 0.3825], ["O", "4c", 0.1283, 0.4597, 0.928], ["O", "4c", 0.1389, 0.9244, 0.4458], ["O", "4c", 0.1431, 0.2031, 0.2756], ["O", "4c", 0.1459, 0.1636, 0.7628]], "relaxed_in": "r²SCAN", "starting_structure": "a calculated one from the Open Quantum Materials Database"}, "ground_state": {"method": "r²SCAN", "program": "dft", "energy_above_hull_meV_per_atom": 21, "magnetic_order": "none"}, "notes_on_the_results": {"notes": ["By Löwdin's projections, Al1's p orbital along the axis of Vzz holds 0.40 electrons, and the two across it 0.42 each on average; Al2's p orbital along the axis of Vzz holds 0.42 electrons, and the two across it 0.41 each on average; Al3's p orbital along the axis of Vzz holds 0.41 electrons, and the two across it 0.40 each on average. These counts move charge from anions to cations, so they compare only between sites with like neighbours, and to about 0.03 electron. In our tests an imbalance of under 0.2 electron followed the gradient poorly."]}, "run_times": {"this_property": ["r²SCAN single point with electric field gradients (20 atoms, 180 k-points): 9 s on 16 vCPUs (AMD EPYC).", "r²SCAN single point (20 atoms, 180 k-points): 8 s on 16 vCPUs (AMD EPYC).", "Together these used 4.5 vCPU-minutes."]}}